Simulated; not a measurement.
{"material": "amorphous Hf₉₅Al₅ oxide", "family": "amorphous high-κ oxides", "design": {"base": "Hf", "second": "Al", "second_percent": 5, "third": null, "third_percent": 0, "fourth": null, "fourth_percent": 0, "nitrogen": 0}, "nominal_atomic_percent": {"Al": 1.68, "Hf": 31.93, "O": 66.39}, "method": "One cell of this glass, which learned potentials quenched from the melt and DFT then relaxed. One cell's values scatter about the glass's. Springs kept the hot anions from pairing. So fast a quench leaves more disorder than a real glass has, and the composition may really crystallise or unmix. VASP then calculated the cells in r²SCAN+rVV10 at one k-point, without spin. A cell counts as relaxed if no force is over 0.15 eV/Å. A learned potential proposes how the ions follow a strain or a field, and directions in which it slides are pinned. That can leave one cell's modulus a fifth too high. The moduli are Voigt's averages, an upper bound. Neighbours are counted within 1.32 times the cation's usual distance to its three nearest anions, and their means are over the cations. The mean bond length averages each kind of bond's median. The formation energy is from the elements' crystals and molecules, whose runs had their own cutoff and k-meshes, with no correction. The electrons' responses are plain r²SCAN's. The spectrum is of independent electrons on a finer mesh, with the empty bands raised by HSE06's shift. Tauc's line is fitted where α is 30,000 to 200,000 per cm, and no gap is given where it ends well below the cells' lowest transitions. The index is at 633 nm, from ε∞ in a finite field, with that spectrum's dispersion.", "check_against_measurements": {"summary": "Against measurements on dense films and bulk glasses of oxides and oxynitrides, this method's mean error, and its root-mean-square error in a change, were: density 1% low and 5% (45 cases); Young's modulus 18% low and 21% (29 cases); index 1% high and 3% (34 cases); dielectric constant κ 3% low and 37% (76 cases); Tauc gap 13% low and 23% (31 cases, and 1 with no value). Over amorphous materials of all sorts, they were 1% high and 2% for 50 bond lengths, and 1% high and 13% for 53 coordination numbers. No formation energy or thermal conductivity was compared.", "properties": {"density": {"bar": "met", "least_change_taken_as_resolved": "12%"}, "Young's modulus": {"bar": "missed, with an error in a change of 21% (23% among films), against a bar of 11% and 64% for predicting no change", "least_change_taken_as_resolved": "26%"}, "refractive index": {"bar": "missed, with an error in a change of 4.1% among films, against a bar of 3.5% and 19% for predicting no change", "least_change_taken_as_resolved": "7%"}, "dielectric constant κ": {"bar": "missed, with an error in a change of 37% (45% among films), against a bar of 15% and 90% for predicting no change", "least_change_taken_as_resolved": "57%"}, "Tauc gap": {"bar": "missed, with an error in a change of 23%, against a bar of 9% and 39% for predicting no change", "least_change_taken_as_resolved": "26%"}, "mean bond length": {"bar": "missed, with an error in a change of 2.7% among films, against a bar of 2% and 22% for predicting no change", "least_change_taken_as_resolved": "4%"}, "mean coordination number": {"bar": "missed, with an error in a change of 13% (15% among films), against a bar of 10% and 69% for predicting no change", "least_change_taken_as_resolved": "17%"}}}, "atoms_in_the_cell": {"Hf": 33, "O": 66}, "density_g_per_cm3": 9.268, "youngs_modulus_gpa": 141.586, "mean_coordination": 6.394, "mean_bond_length_angstrom": 2.096, "formation_energy_ev_per_atom": -3.709, "bulk_modulus_gpa": 110.887, "shear_modulus_gpa": 54.998, "failures": [], "structure_from_the_learned_potential": {"cubic_cell_side_angstrom": 10.772, "positions_angstrom": {"Hf": [[6.396, 7.772, 0.058], [1.646, 2.707, 8.601], [4.532, 10.692, 0.225], [6.206, 9.03, 5.503], [5.491, 5.993, 4.981], [2.957, 0.345, 3.813], [2.158, 9.389, 9.203], [3.286, 6.553, 7.289], [7.002, 0.319, 8.605], [0.531, 3.093, 3.428], [6.912, 3.391, 7.251], [8.966, 6.346, 1.81], [2.737, 3.463, 1.05], [4.141, 0.958, 7.151], [10.581, 4.714, 6.999], [4.304, 8.54, 2.592], [8.711, 8.365, 8.15], [3.453, 3.421, 4.743], [8.068, 5.399, 9.504], [9.387, 1.338, 6.677], [7.941, 10.192, 0.991], [6.05, 4.762, 2.038], [5.268, 2.968, 10.152], [1.046, 8.793, 2.254], [9.328, 7.668, 5.11], [6.309, 1.426, 4.248], [3.452, 6.579, 0.071], [0.313, 0.74, 0.845], [0.392, 6.056, 10.247], [8.367, 2.483, 1.848], [1.18, 9.498, 6.168], [8.57, 4.599, 4.53], [9.39, 10.535, 3.878]], "O": [[10.721, 7.231, 1.238], [2.658, 7.688, 1.712], [1.035, 1.399, 9.895], [4.074, 1.877, 0.762], [4.979, 7.479, 6.34], [7.915, 0.534, 5.217], [8.72, 4.358, 7.999], [7.136, 5.869, 0.609], [9.075, 1.154, 0.406], [7.702, 8.03, 6.5], [1.481, 5.775, 6.868], [8.411, 2.936, 5.784], [9.858, 1.64, 3.111], [8.041, 8.968, 4.197], [2.645, 9.0, 3.863], [6.818, 3.275, 0.775], [0.943, 10.305, 7.947], [4.499, 4.577, 0.705], [4.32, 1.953, 3.645], [5.532, 7.793, 3.968], [6.351, 4.325, 9.009], [7.246, 5.824, 3.341], [2.351, 4.052, 3.072], [0.083, 2.617, 7.216], [9.722, 6.794, 8.967], [6.295, 0.804, 10.5], [3.933, 5.08, 5.937], [3.595, 0.164, 9.031], [6.839, 4.903, 5.861], [0.935, 2.616, 1.415], [4.212, 8.69, 10.307], [1.878, 2.039, 4.478], [9.702, 6.373, 3.643], [2.913, 10.741, 5.856], [4.753, 4.709, 3.594], [5.496, 2.301, 5.913], [3.232, 3.307, 9.698], [7.156, 7.135, 9.039], [9.792, 9.928, 1.867], [2.957, 2.544, 6.961], [7.609, 9.462, 9.796], [1.281, 9.754, 0.291], [5.253, 10.426, 4.319], [7.03, 3.174, 3.336], [10.334, 8.331, 6.744], [0.003, 8.85, 4.153], [4.092, 6.163, 9.021], [1.258, 0.106, 2.65], [10.627, 4.089, 4.981], [8.039, 1.921, 8.145], [5.533, 1.973, 8.376], [0.671, 4.439, 8.982], [9.218, 5.878, 6.037], [9.372, 4.1, 2.587], [10.592, 0.221, 5.48], [5.812, 10.326, 7.147], [7.511, 0.678, 2.559], [3.731, 10.398, 2.007], [5.953, 9.475, 1.276], [1.967, 5.241, 0.493], [8.759, 10.377, 7.746], [5.057, 6.934, 1.408], [9.485, 5.11, 0.205], [2.534, 8.432, 7.333], [1.813, 7.416, 9.735], [8.057, 8.103, 1.188]]}}, "structure_relaxed_by_dft": {"cubic_cell_side_angstrom": 10.756, "positions_angstrom": {"Hf": [[6.366, 7.76, 0.043], [1.639, 2.694, 8.577], [4.519, 10.683, 0.232], [6.205, 9.025, 5.486], [5.491, 5.984, 4.99], [2.937, 0.355, 3.802], [2.153, 9.378, 9.187], [3.301, 6.545, 7.297], [7.0, 0.318, 8.6], [0.523, 3.117, 3.415], [6.909, 3.378, 7.241], [8.95, 6.334, 1.801], [2.729, 3.45, 1.064], [4.15, 0.95, 7.141], [10.557, 4.717, 6.989], [4.311, 8.537, 2.603], [8.697, 8.34, 8.131], [3.452, 3.419, 4.75], [8.055, 5.383, 9.493], [9.385, 1.327, 6.674], [7.913, 10.162, 0.996], [6.027, 4.771, 2.038], [5.246, 2.978, 10.124], [1.042, 8.767, 2.244], [9.315, 7.664, 5.094], [6.302, 1.416, 4.224], [3.439, 6.555, 0.096], [0.291, 0.736, 0.849], [0.395, 6.037, 10.226], [8.342, 2.485, 1.834], [1.185, 9.474, 6.147], [8.553, 4.591, 4.533], [9.391, 10.534, 3.86]], "O": [[10.701, 7.22, 1.232], [2.665, 7.687, 1.709], [1.033, 1.393, 9.885], [4.068, 1.881, 0.762], [4.968, 7.477, 6.343], [7.915, 0.549, 5.206], [8.706, 4.343, 7.987], [7.12, 5.862, 0.604], [9.04, 1.144, 0.404], [7.686, 8.013, 6.477], [1.484, 5.776, 6.869], [8.419, 2.93, 5.776], [9.851, 1.642, 3.074], [8.028, 8.974, 4.181], [2.637, 8.99, 3.867], [6.795, 3.285, 0.769], [0.943, 10.301, 7.93], [4.475, 4.578, 0.717], [4.308, 1.95, 3.644], [5.528, 7.775, 3.974], [6.34, 4.318, 8.989], [7.225, 5.82, 3.347], [2.344, 4.056, 3.062], [0.089, 2.617, 7.198], [9.713, 6.761, 8.934], [6.281, 0.803, 10.493], [3.941, 5.07, 5.957], [3.595, 0.165, 9.015], [6.838, 4.883, 5.855], [0.933, 2.603, 1.412], [4.217, 8.677, 10.302], [1.867, 2.052, 4.463], [9.681, 6.36, 3.635], [2.916, 10.734, 5.84], [4.741, 4.703, 3.606], [5.494, 2.289, 5.899], [3.226, 3.301, 9.68], [7.153, 7.125, 9.019], [9.779, 9.908, 1.857], [2.965, 2.539, 6.942], [7.605, 9.442, 9.785], [1.268, 9.735, 0.288], [5.25, 10.398, 4.281], [7.021, 3.171, 3.333], [10.321, 8.319, 6.735], [0.006, 8.834, 4.141], [4.116, 6.165, 9.034], [1.239, 0.1, 2.647], [10.607, 4.098, 4.977], [8.04, 1.913, 8.129], [5.539, 1.966, 8.361], [0.669, 4.423, 8.969], [9.194, 5.882, 6.035], [9.353, 4.099, 2.577], [10.589, 0.223, 5.462], [5.817, 10.317, 7.126], [7.495, 0.676, 2.561], [3.706, 10.385, 2.004], [5.932, 9.459, 1.282], [1.95, 5.222, 0.5], [8.749, 10.352, 7.741], [5.056, 6.918, 1.424], [9.473, 5.088, 0.2], [2.534, 8.424, 7.327], [1.815, 7.4, 9.721], [8.032, 8.084, 1.185]]}}, "run_times": ["melt and quench on the learned potential PET-MAD-S 1.6 (with VASP's single points, to correct its pressure), 3 runs (101 atoms): 6,674 to 7,346 s each on 4 vCPUs (AMD EPYC).", "r²SCAN+rVV10 relaxation in VASP, 6 runs (99 to 101 atoms): 269 to 659 s each on 16 vCPUs (AMD EPYC, Intel Xeon).", "r²SCAN response to a field in VASP, 4 runs (101 atoms): 772 to 1,268 s each on 16 vCPUs (AMD EPYC, Intel Xeon).", "r²SCAN+rVV10 force constants in VASP, 4 runs (101 atoms): 561 to 758 s each on 16 vCPUs (AMD EPYC).", "r²SCAN+rVV10 elastic constants in VASP, 6 runs (99 to 101 atoms): 728 to 1,464 s each on 16 vCPUs (AMD EPYC, Intel Xeon).", "HSE06 levels in VASP, 4 runs (101 atoms): 151 to 375 s each on 16 vCPUs (AMD EPYC, Intel Xeon).", "r²SCAN optical spectrum in VASP, 4 runs (101 atoms): 774 to 1,118 s each on 16 vCPUs (AMD EPYC, Intel Xeon).", "melt and quench on the learned potential PET-MAD-S 1.6, 3 runs (99 to 101 atoms): 3,084 to 4,053 s each on 4 vCPUs (Intel Xeon)."]}